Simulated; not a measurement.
{"formula": "Rb2CdU2Se6", "space_group": "C2/m", "property": "magnetic ground state among collinear orders", "method": {"name": "r²SCAN+rVV10", "program": "dft", "known_error": "On compounds of Ce, Yb and the actinides in our tests, it told rightly whether a magnet has a net moment or is an antiferromagnet in 29 of 41, and gave moments to 30 of 43 that have no magnetic order. Its competing phases and elements may have used any of our builds. Put on one zero, their energies agreed within 0.13 meV per atom in nine of ten, but about one magnetic run in fifty ended in another state."}, "notes": ["The moments are spins alone, and a site's is that within a sphere whose radius is about 0.4 of its atom's shortest bond.", "A label such as Se1 counts that element's sites, in the structure's order.", "The values with spin–orbit coupling rest on a further run, with no atom moved and the spins started along c. All the others leave it out. A small change in an actinide's spin doesn't show that the coupling matters little.", "The polarisation is averaged over about 0.1 eV.", "A partly filled 5f shell has several states in r²SCAN, and a calculation can end in one that is up to 0.1 eV per atom above the lowest, with another gap and another ranking of the magnetic orders.", "The moments on uranium are the spins alone, without the orbital moment, which opposes the spin and is usually as large or larger. The real moments on uranium, and their order, may be quite different, or they may vanish.", "The ground state's two gaps alone don't show whether spin–orbit coupling has inverted the bands.", "r²SCAN+rVV10 can give a metal moments that are too large, or that the real one lacks, and can choose the wrong order."], "caution": "Some of these results are doubtful; see the notes after them.", "structure": {"cell": {"a": 7.123, "b": 12.393, "c": 8.413, "beta": 105.8}, "sites": [["Rb", "4g", 0, 0.1621, 0], ["Cd", "2c", 0, 0, 0.5], ["U", "4h", 0, 0.3336, 0.5], ["Se", "4i", 0.276, 0, 0.3058], ["Se", "8j", 0.2339, 0.1708, 0.6958]], "relaxed_in": "r²SCAN+rVV10", "starting_structure": "a calculated one from the Alexandria database"}, "values": {"magnetic_order": "ferromagnetic", "kind_of_order_is_decided_in_this_method": false, "net_moment_μB_per_formula_unit": 4.0, "magnetisation_T": 0.13, "site_moments_μB": {"U": 2.04, "Se1": -0.08, "Se2": -0.08}, "spin_polarisation_at_fermi_level_percent": 100, "whole_band_gap_of_the_insulating_spin_eV": 2.7, "with_spin_orbit": {"sizes_of_spin_moments_μB": {"U": 1.89}, "net_spin_moment_μB_per_formula_unit": 3.78}, "without_it_on_the_same_k_points": {"sizes_of_spin_moments_μB": {"U": 2.04}, "net_spin_moment_μB_per_formula_unit": 4.0}, "list_of_orders": [{"order": "spins opposed in none of the U–U pairs at 4.12 Å, none at 7.12 Å and all at 8.41 Å", "energy_meV_per_magnetic_atom": -0.1}, {"order": "parallel spins", "energy_meV_per_magnetic_atom": 0}, {"order": "spins opposed in 1/3 of the U–U pairs at 4.12 Å, all at 7.12 Å and none at 8.41 Å", "energy_meV_per_magnetic_atom": 16.0}, {"order": "spins opposed in 1/3 of the U–U pairs at 4.12 Å, all at 7.12 Å and all at 8.41 Å", "energy_meV_per_magnetic_atom": 16.0}, {"order": "spins opposed in all of the U–U pairs at 4.12 Å, none at 7.12 Å and none at 8.41 Å", "energy_meV_per_magnetic_atom": 77}]}, "ground_state": {"method": "r²SCAN+rVV10", "program": "dft", "energy_above_hull_meV_per_atom": 26}, "notes_on_the_results": {"notes": ["By their coarse meshes of k-points, the list's energies can be several meV off.", "The magnetic order is undecided, since the lowest states are too close to rank with confidence. One of them has opposed spins and no net moment, and the values are for another.", "This is the lowest state found from 14 collinear starts. The list's distances and energies, per U, are from rougher runs with fewer k-points, on the structure relaxed from parallel spins. With the full k-points, and relaxed only where that promised a gain, the best other state lies 0.4 meV per U higher. The list leaves out further states, from +17.6 up.", "It is a half-metal, with its gap in the minority spin. r²SCAN puts the filled 5f levels of uranium too high and the empty ones too low, which can close a gap, and then makes its magnetic order and spin polarisation unreliable."]}}